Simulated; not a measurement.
{"formula": "Ca2Pd3AuGa4", "space_group": "P-4m2", "property": "Mössbauer parameters", "of": {"nucleus": "197Au"}, "method": {"name": "r²SCAN", "program": "dft", "known_error": "Those of linear gold(I) were 11 to 38% too small, and those of square-planar gold(III) up to 1.9 mm/s off, most of all where the measured one is near zero."}, "notes": ["Spin–orbit coupling is left out, which can move the gradients at and beside Au. In our tests it moved some heavy elements' by next to nothing, and Bi's in Bi₂Se₃ by over half.", "The line was fitted to shifts from −1.47 to +2.45 mm/s, so one outside that range may be further off."], "values": {"sites": {"Au": {"isomer_shift_mm_per_s": null, "quadrupole_splitting_mm_per_s": 1.21, "Vzz_1e21_V_per_m2": 11.4, "asymmetry": 0, "Vzz_axis": "along c"}}}, "structure": {"cell": {"a": 4.324, "c": 10.275}, "sites": [["Ca", "2g", 0, 0.5, 0.2506], ["Pd", "1a", 0, 0, 0], ["Pd", "2g", 0, 0.5, 0.6287], ["Au", "1b", 0.5, 0.5, 0], ["Ga", "1c", 0.5, 0.5, 0.5], ["Ga", "1d", 0, 0, 0.5], ["Ga", "2g", 0, 0.5, 0.8679]], "relaxed_in": "r²SCAN", "starting_structure": "a calculated one from the Alexandria database"}, "ground_state": {"method": "r²SCAN", "program": "dft", "energy_above_hull_meV_per_atom": 45, "magnetic_order": "none"}, "notes_on_the_results": {"notes": ["The parameters are for atoms at rest. Velocities are for the γ ray of 77.3 keV. The splitting has the sign of eQVzz, for the ground level's tabulated quadrupole moment Q of +547 mb (Stone, IAEA, INDC(NDS)-0833, 2021).", "At Au the isomer shift comes out as +3.92 mm/s.", "By Löwdin's projections in the DFT code, Au's d orbitals hold 9.58 electrons, and dxy + dx²−y² − (dxz + dyz)/2 − dz² is −0.02, with z along the axis of Vzz. These counts move charge from anions to cations, so they compare only between sites with like neighbours, and to about 0.03 electron. A positive imbalance makes Vzz more positive, but uneven p orbitals, which aren't counted, often outweigh it.", "The isomer shift is against a source in Pt, from the density at the nucleus by a straight line that is fitted to the measured shifts of 12 sites. It misses those by nearly a fifth of their range, so the shift isn't given as a value."]}, "run_times": {"this_property": ["r²SCAN single point with electric field gradients (10 atoms, 2,048 k-points): 3.2 min on 4 vCPUs (Intel Xeon).", "r²SCAN single point with electric field gradients on a coarser k-mesh as a check (10 atoms, 968 k-points): 31 s on 4 vCPUs (Intel Xeon).", "r²SCAN single point (10 atoms, 486 k-points): 40 s on 4 vCPUs (AMD EPYC).", "Together these used 18 vCPU-minutes."]}}